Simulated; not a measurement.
{"fragment": "CoH(PF3)4", "formula": "CoP4HF12", "covered_by": "Cl*, 8 in the cell, or 5.4 a nm²", "face": "CoSi₂(111)", "about": "Part of a network of reactions for the thermal atomic layer deposition of CoSi2 on itself. The slab was cut from the crystal at rev-vdW-DF2's lattice (a = 5.349 Å), and is 10.7 Å thick, with its lowest 50% of atoms held and Si outermost. In rev-vdW-DF2 it had the lowest surface energy of 18 endings of 9 low-index faces that aren't polar, each in its smallest cell, at chemical potentials midway between those of the film's equilibria with its two neighbouring solids. In rev-vdW-DF2's tests of this slab with Cl, CO and an adatom, a finer k-mesh than the energies' moved an energy of adsorption by up to 0.02 eV (1.6%), a wider cell (where the site was the same) by 0.01 eV (1.2%), and more held layers by 0.09 eV (7.5%), where the percentages are of those energies' mean size.", "method": "Plane-wave PAW DFT in our DFT code. rev-vdW-DF2 made the structures and vibrations, from starts that learned potentials proposed, and r²SCAN+rVV10, optB88-vdW and RPBE are single points on those structures. optB88-vdW is close kin to rev-vdW-DF2, so their agreement shows little. RPBE has no dispersion, so it binds large fragments too weakly, to the slab and to each other. A star marks what is adsorbed. Energies are electronic, with no zero-point energy unless they say so. PET-MAD ran with D3 dispersion. The slab is Co48Si96, with its lowest 72 atoms held, in a cell of 1.49 nm² by 32.5 Å, with a dipole correction. Its k-mesh is 2×2 shifted for structures and 3×3 shifted for energies, which are extrapolated from a Gaussian smearing of 0.2 eV. Each energy had a search for lower electronic states. rev-vdW-DF2's also tested for a magnet, and the other methods have spin only where it found one. In a bond or a structure the slab's atoms are marked (s) and the layer's (l), and z is from the slab's highest atom under the layer alone. Atoms count as bonded within 1.22 times the sum of their covalent radii plus 0.1 Å, and hollows of different stacking aren't told apart. Wavenumbers are with the slab held still, so by the reduced mass the stretch of a bond to one of its atoms is too low, by up to about half where that atom is much the lighter. The layer is held still too, so the stretch of a heavy atom's bond to one of its light atoms can be several times too low. The layer's copies are spectators, and whatever the equation names is added to them. Every structure has that same count, which stay whole on the slab but are arranged anew, and its energy is taken against the layer alone, as its own search arranged it, which needn't be the lowest way. What is added can squeeze the spectators into the rest of a small cell, which can cost more than on a wide face at this coverage. Only a metal atom that is added, bare or in a complex, may bond to spectators, and not if one of its ligands is their like. Any other bond to one counts as another species, and so as another step. Whether such a layer would form, or last at a process's temperature, isn't tested here.", "the_layer_alone_in_rev-vdW-DF2": {"copies_by_their_bonds": {"Cl to 1 Co and 1 Si": 7, "Cl to 1 Si": 1}}, "known_errors": ["Against 9 binding energies of H, O and small molecules on Ru, Rh and Ir, derived from measurements, the mean absolute error was 0.33 eV (29% of the mean size) in rev-vdW-DF2, 0.49 (43%) in r²SCAN+rVV10, 0.33 (29%) in optB88-vdW and 0.29 (25%) in RPBE. In rev-vdW-DF2, all of them were too strong. RPBE's error is mostly that of NH₃ and two alkanes, which it binds too weakly or not at all. In rev-vdW-DF2, 7 differences between them of over 0.2 eV (0.61 on average) were 25% off, and 100% had the right sign. So rev-vdW-DF2 missed our pass mark (0.2 eV and 25%, with differences under 50% off and 85% right in sign). Trends between faces are barely tested. No measured case had a halogen, a precursor or a large ligand, or was on Mo or a compound.", "In all 26 whole reactions that were checked against tabulated enthalpies (of metal halides, carbonyls and RuO₄), all four methods put the way from the gaseous precursor to the film too far uphill, by a mean 1.6 to 1.9 eV a molecule (47% to 57% of the mean size). Their spread doesn't show this error, and how it's shared among the steps is unknown.", "That check is of clean faces. Among spectators only two values were checked, water's binding among O on Ru and CO's barrier to burning among O on Rh (with 0.44 of a layer, against the measured 0.5), and the mean absolute error was 0.18 eV (20% of the mean size) in rev-vdW-DF2, 0.33 (37%) in r²SCAN+rVV10, 0.18 (21%) in optB88-vdW and 0.27 (30%) in RPBE. These are too few for a pass.", "A lower arrangement may exist. A fragment that is no step's reactant has seldom had such a start.", "Of 161 random states and tops on covered faces, a search twice as long from another seed found one lower by over 0.1 eV for 29 (18%), by 1.12 eV at most, and only a higher one for 25. It found one for 1 of the 2 that had none.", "In 14 random cases with no spin in the narrower cells, VASP's r²SCAN+rVV10 gave the saddles' heights over their two ends within 0.008 eV of this program's on average (1.0% of their mean size), and 0.04 eV at worst."], "search": "The learned potential PET-MAD relaxed 56 starts, and then 32 changes to the lowest. The starts brought the free molecule down onto the layer or into a hole in it, or took its poses from the clean face, so a lower form may lie behind a barrier. Another learned potential relaxed the lowest again. DFT relaxed 4 of the proposed structures.", "reaction": "CoH(PF3)4(g) → CoH(PF3)4*", "its_energy_eV": {"covered": {"rev-vdW-DF2": -0.75, "r²SCAN+rVV10": -0.85, "optB88-vdW": -1.02, "RPBE": 0.3, "range": "1.32 eV, 181% of their mean size (0.27 eV without RPBE)", "signs": "differ, but only by RPBE's"}, "clean": {"rev-vdW-DF2": -0.55, "r²SCAN+rVV10": -0.61, "optB88-vdW": -0.75, "RPBE": 0.27}}, "rise_from_the_clean_face_eV": {"rev-vdW-DF2": -0.2, "r²SCAN+rVV10": -0.24, "optB88-vdW": -0.28, "RPBE": 0.04, "range": "0.32 eV, 168% of their mean size (0.08 eV without RPBE)", "signs": "differ, but only by RPBE's"}, "in_rev-vdW-DF2": {"bonded": "it lies clear of the slab", "bonded_on_the_clean_face": "no bond to the slab", "bonds_to_the_slab_Å": "none, and the nearest contact is 3.09 Å", "own_bonds_Å": {"Co1–P3": 2.06, "F2–P3": 1.58, "P3–F4": 1.58, "P3–F5": 1.58, "Co1–P7": 2.07, "F6–P7": 1.57, "P7–F8": 1.57, "P7–F9": 1.57, "Co1–P11": 2.06, "F10–P11": 1.58, "P11–F12": 1.58, "P11–F13": 1.58, "Co1–P15": 2.06, "F14–P15": 1.58, "P15–F16": 1.58, "P15–F17": 1.58, "Co1–H18": 1.5}, "bader_charge_e": -0.1, "bader_charges_e": {"Co1": 0.01, "F2": -0.81, "P3": 2.38, "F4": -0.79, "F5": -0.8, "F6": -0.79, "P7": 2.41, "F8": -0.79, "F9": -0.79, "F10": -0.8, "P11": 2.39, "F12": -0.8, "F13": -0.79, "F14": -0.81, "P15": 2.38, "F16": -0.79, "F17": -0.8}, "work_function_eV": {"the_layer_alone": 5.09, "with_it": 5.02}, "wavenumbers_cm-1": "14 15 21 22 26 30 33 35 37 39 50 56 71 73 77 178 182 183 207 211 215 216 225 226 326 331 335 343 348 349 357 359 388 389 400 488 489 505 510 622 647 796 799 813 815 819 820 830 833 854 859 862 902 1924", "to_the_nearest_spectators_Å": ["F17–Cl(l) 3.20", "F12–Cl(l) 3.25", "F5–Cl(l) 3.25"], "structure_Å": "Co1 0.00 0.00 4.42; F2 2.67 1.10 3.16; P3 2.03 -0.02 4.07; F4 3.07 0.06 5.27; F5 2.65 -1.27 3.34; F6 0.69 -1.22 7.24; P7 0.00 -0.02 6.49; F8 0.68 1.16 7.27; F9 -1.38 -0.04 7.25; F10 -2.32 -1.80 3.27; P11 -0.95 -1.79 4.06; F12 -0.20 -2.86 3.17; F13 -1.38 -2.75 5.24; F14 -0.35 2.87 3.19; P15 -1.01 1.78 4.11; F16 -1.38 2.71 5.33; F17 -2.42 1.76 3.42; H18 -0.03 0.01 2.92; Cl(l) -4.49 0.12 1.61; Cl(l) -1.16 -5.55 1.62; Cl(l) 5.38 -1.69 1.62"}, "run_times": ["a search for a fragment's layers with the learned potential PET-MAD (168 atoms): 7,749 s on 16 vCPUs (AMD EPYC).", "anneals by molecular dynamics, and relaxations with a learned potential, and not DFT (152 atoms): 114 s on one shared H100.", "relaxations with a learned potential, and not DFT, 2 runs (152 to 170 atoms): 2 to 3 s each on one shared H100.", "rev-vdW-DF2 relaxation of a slab in our DFT code, 8 runs (152 to 170 atoms): 108 to 1,567 s each on 16 vCPUs (AMD EPYC, Intel Xeon).", "rev-vdW-DF2 single point on a slab in our DFT code, with a search for lower electronic states, 3 runs (152 atoms): 64 to 1,199 s each on 16 vCPUs (AMD EPYC, Intel Xeon).", "a search for a fragment's poses with the learned potential PET-MAD (162 atoms): 2,260 s on 16 vCPUs (Intel Xeon).", "a search for a fragment's poses among spectators with the learned potential PET-MAD (170 atoms): 946 s on 16 vCPUs (AMD EPYC).", "r²SCAN+rVV10 single point on a slab in our DFT code, with a search for lower electronic states, 2 runs (152 to 170 atoms): 418 to 808 s each on 16 vCPUs (AMD EPYC).", "optB88-vdW single point on a slab in our DFT code, with a search for lower electronic states, 2 runs (152 to 170 atoms): 128 to 337 s each on 16 vCPUs (AMD EPYC, Intel Xeon).", "RPBE single point on a slab in our DFT code, with a search for lower electronic states, 2 runs (152 to 170 atoms): 98 to 287 s each on 16 vCPUs (AMD EPYC, Intel Xeon).", "a run of our DFT code that needed more memory (170 atoms): 385 s on 16 vCPUs (AMD EPYC).", "rev-vdW-DF2 single point on a slab in our DFT code, with a search for lower electronic states (170 atoms): 615 s on 32 vCPUs (AMD EPYC).", "rev-vdW-DF2 force constants of an adsorbate by finite differences in our DFT code, 3 runs (170 atoms): 1,216 to 2,125 s each on 16 vCPUs (AMD EPYC, Intel Xeon)."]}